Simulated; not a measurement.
{"formula": "Sr3SbAs", "space_group": "P2_1/c", "property": "effective masses", "method": {"name": "r²SCAN+rVV10 without spin–orbit coupling or phonons, as the bare bands' conductivity masses, averaged over each edge's carriers at 300 K", "program": "The DFT code and BoltzTraP2 26.3.1", "known_error": "In our tests against HSE06 with spin–orbit coupling, r²SCAN's mean masses were 8% off for the electrons of 12 semiconductors and 13% off for the holes of nine, which were mostly too light."}, "notes": ["A carrier's mass is the harmonic mean over directions.", "The distance to the next band is the least at one k-point, among the states within 0.1 eV of the edge.", "Spin–orbit coupling on its heavy atoms can change the masses markedly.", "The remaining notes are on the crystal's structure and ground state.", "Without spin–orbit coupling, a narrow gap in r²SCAN+rVV10 of a compound of Sb, Te, Hg or Tl can be too wide as well as too narrow."], "values": {"electron_mass_mₑ": 0.26, "electron_masses_by_direction_mₑ": {"at 2° from [101]": 0.21, "along [10−1]": 0.23, "along b": 0.39}, "electron_density_of_states_mass_mₑ": 0.24, "effective_density_of_conduction_states_at_300_K_per_cm3": 3e+18, "conduction_bottom_at": "Γ", "distance_to_the_next_conduction_band_eV": 0.34, "hole_mass_mₑ": 1.6, "hole_masses_by_direction_mₑ": {"along b": 0.74, "at 4° from c": 2.7, "at 4° from the normal to the bc plane": 8.7}, "hole_density_of_states_mass_mₑ": 3.0, "effective_density_of_valence_states_at_300_K_per_cm3": 1.3e+20, "valence_top_at": "Γ", "distance_to_the_next_valence_band_eV": 0.07}, "structure": {"cell": {"a": 9.286, "b": 8.591, "c": 8.911, "beta": 98.97}, "sites": [["Sr", "4e", 0.0545, 0.0062, 0.2206], ["Sr", "4e", 0.2677, 0.1136, 0.585], ["Sr", "4e", 0.3714, 0.7042, 0.483], ["Sb", "4e", 0.413, 0.0659, 0.2639], ["As", "4e", 0.0581, 0.7177, 0.0123]], "relaxed_in": "r²SCAN+rVV10", "starting_structure": "a calculated one from the Alexandria database"}, "ground_state": {"method": "r²SCAN+rVV10", "program": "dft", "energy_above_hull_meV_per_atom": 34, "magnetic_order": "none"}, "notes_on_the_results": {"notes": ["The remaining notes are on the crystal's structure and ground state.", "Another structure of this formula, one built by analogy with a form of Ca₃SbAs, in space group Pmmn, lies 28 meV per atom below the crystal."]}, "run_times": {"this_property": ["r²SCAN+rVV10 single point with band energies, 7 runs (20 atoms, 36 k-points): from 15 s (bands at 1 k-point) to 64 s (bands at 320 k-points) on 16 vCPUs (AMD EPYC), summing to 5.0 min.", "BoltzTraP2, band interpolation and Boltzmann transport (20 atoms, 7 bands, 611 irreducible k-points): 15 s on 4 vCPUs (AMD EPYC).", "Together these used 81 vCPU-minutes."]}}